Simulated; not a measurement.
{"formula": "InSe", "space_group": "Fm-3m", "property": "phonon spectrum", "method": {"name": "harmonic phonons by finite displacements in r²SCAN", "program": "Our DFT code for the forces and phonopy 4.13 for the interpolation, with our own scripts for the force constants and sums", "known_error": "In our tests of r²SCAN, 11 of 136 crystals with a measured structure had an imaginary mode, and in 7 crystals whose lowest mode was at 20i to 73i cm⁻¹, VASP's lay within 9 cm⁻¹ of it."}, "notes": ["The force constants are from frozen waves at 8 distinct wavevectors, on a superlattice that is at least 16 Å across. The softest waves were calculated again with more k-points.", "The electrons are smeared by 0.15 eV, which weakens any anomaly that comes from the Fermi surface.", "The zone's boundary is listed only where a wave doubles the cell.", "In a metal an imaginary mode can depend on the functional: in our test on a compound without moments, one of about 70i cm⁻¹ in r²SCAN was a real 75 in PBEsol.", "The k-points can move a metal's low modes far: in our tests a denser mesh raised one by half in one metal, and made a large imaginary one real in another.", "A negative frequency is an imaginary one."], "caution": "Some of these results are doubtful; see the notes after them.", "structure": {"cell": {"a": 5.862}, "sites": [["In", "4a", 0, 0, 0], ["Se", "4b", 0.5, 0.5, 0.5]], "relaxed_in": "r²SCAN", "starting_structure": "a calculated one from the Materials Cloud three-dimensional crystals database, as copied in the data set Massive Atomic Diversity"}, "values": {"has_imaginary_modes": true, "most_imaginary_frequency_cm-1": -24, "most_imaginary_at": "L", "highest_frequency_cm-1": 139, "optical_frequencies_at_gamma_cm-1": [91, 91, 91], "frequencies_at_zone_boundary_cm-1": {"L": [-24, 76, 76, 113, 113, 133], "X": [51, 51, 73, 112, 112, 139]}, "dispersion_cm-1": {"(ζ, 0, 0)": {"ζ = 0": [0, 0, 0, 91, 91, 91], "ζ = 1/4*": [19, 19, 56, 88, 88, 102], "ζ = 1/2": [41, 41, 97, 100, 100, 118], "ζ = 3/4*": [49, 49, 91, 111, 111, 133], "ζ = 1": [51, 51, 73, 112, 112, 139]}, "(ζ, ζ, 0)": {"ζ = 0": [0, 0, 0, 91, 91, 91], "ζ = 1/4*": [31, 44, 54, 87, 91, 111], "ζ = 1/2": [58, 78, 83, 112, 117, 119], "ζ = 3/4*": [65, 66, 88, 100, 118, 128], "ζ = 1": [51, 51, 73, 112, 112, 139]}, "(ζ, ζ, ζ)": {"ζ = 0": [0, 0, 0, 91, 91, 91], "ζ = 1/8*": [22, 22, 36, 80, 97, 97], "ζ = 1/4": [-20, 47, 47, 97, 107, 107], "ζ = 1/3*": [-35, 62, 62, 112, 112, 116], "ζ = 3/8*": [-33, 68, 68, 113, 113, 123], "ζ = 1/2": [-24, 76, 76, 113, 113, 133]}}, "density_of_states": {"bin_width_cm-1": 10, "percent_of_modes": [0, 1, 1, 2, 4, 9, 14, 10, 6, 7, 13, 21, 11, 1], "percent_imaginary": 0.5}, "mean_frequency_cm-1": null, "zero_point_energy_meV_per_atom": null, "vibrational_entropy_J_per_K_mol_atoms": null, "isochoric_heat_capacity_J_per_K_mol_atoms": null}, "measured": ["Measured on InSe (gamma (layered), R3m): highest zone-centre phonon 227 cm⁻¹ (Raman).", "Measured on InSe (γ (3R), R3m): highest zone-centre phonon 225 cm⁻¹ (single crystal, A1 nonpolar mode, Raman scattering)."], "ground_state": {"method": "r²SCAN", "program": "our DFT code", "energy_above_hull_meV_per_atom": 134, "magnetic_order": "none"}, "notes_on_the_results": {"notes": ["There are imaginary modes at 2 of the 8 wavevectors that were calculated. The lowest calculated mode is 24i cm⁻¹ at L. It has 100% of its kinetic energy on Se, and moves the atoms mostly along the wavevector. Se moves furthest. So the crystal, as calculated, would probably distort at 0 K, unless zero-point motion prevents it. Heat can make such a structure stable, which harmonic phonons can't show. The interpolation between the waves goes down to 35i cm⁻¹, which may be its own error.", "The sums over the modes don't count as values, since they need every mode to be real. With every imaginary mode, which is 0.5% of all, taken as a real one of the same size, the sums over the zone give a mean frequency of 89 cm⁻¹, a zero-point energy of 16.6 meV per atom, and at 298 K an entropy of 47.8 and a heat capacity of 24.5 J/(K·mol of atoms).", "The dispersion's lines are in the reciprocal axes of the conventional cell, and run from Γ up to the wave that doubles the primitive cell. A point with * is interpolated, which is least sure for the lowest branches, and can make a real mode imaginary. A mode with * that lies below the lowest calculated one may be the interpolation's own error. Here the interpolation may well make the lowest modes too soft.", "The remaining notes are on the crystal's structure and ground state.", "The crystal lies 134 meV per atom above another structure of this formula, one from the Materials Project in space group P6_3/mmc."]}, "run_times": {"this_property": ["Our DFT code, r²SCAN single point, 2 runs (2 atoms): 7 s (16×16×16 k-mesh) and 14 s (24×24×24 k-mesh) on 4 vCPUs (AMD EPYC).", "Our DFT code, r²SCAN single point, 13 runs: from 16 s (4 atoms, 2,048 k-points) to 3.3 min (8 atoms, 3,456 k-points) on 16 vCPUs (AMD EPYC), summing to 11 min.", "phonopy, phonon spectrum and thermal properties from given force constants (2 atoms): 2 s on 4 vCPUs (AMD EPYC).", "phonopy, phonon density of states from given force constants (2 atoms): 3 s on 4 vCPUs (AMD EPYC).", "phonopy, phonon dispersion from given force constants (2 atoms): 2 s on 4 vCPUs (AMD EPYC).", "Together these used 3.0 vCPU-hours."]}}